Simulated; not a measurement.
{"step": "CH3C(CH2)OH* → CH3C(CH)OH* + H*", "face": "RuAl(110)", "about": "Part of a network of reactions for the thermal atomic layer deposition of RuAl on itself. The slab was cut from the crystal at rev-vdW-DF2's lattice (a = 2.993 Å), and is 6.3 Å thick, with its lowest 50% of atoms held and Al and Ru outermost. In rev-vdW-DF2 its surface energy is 42% above that of the lowest face that was tried, (100), at chemical potentials midway between those of the film's equilibria with its two neighbouring solids. In rev-vdW-DF2's tests of this slab with Cl, CO and an adatom, a finer k-mesh than the energies' moved an energy of adsorption by up to 0.007 eV (0.4%), a wider cell (where the site was the same) by 0.01 eV (0.6%), and more held layers by 0.05 eV (2.7%), where the percentages are of those energies' mean size. The clean slab has no moment in rev-vdW-DF2, but r²SCAN+rVV10 has a magnetic state that is 1 meV an atom lower, which isn't used.", "method": "Plane-wave PAW DFT in our DFT code. rev-vdW-DF2 made the structures and vibrations, from starts that learned potentials proposed, and r²SCAN+rVV10, optB88-vdW and RPBE are single points on those structures. optB88-vdW is close kin to rev-vdW-DF2, so their agreement shows little, and RPBE has no dispersion, so it binds large fragments too weakly. A star marks what is adsorbed. Each fragment is alone in its cell on a clean face, where a film that grows is crowded and rough. Energies are electronic, with no zero-point energy unless they say so. The slab is Al32Ru32, with its lowest 32 atoms held, in a cell of 1.01 nm² by 25 Å, with a dipole correction. Its k-mesh is 2×2 shifted for structures and 3×3 for energies, which are extrapolated from a Gaussian smearing of 0.2 eV. Each energy had a search for lower electronic states. rev-vdW-DF2's also tested for a magnet, and the other methods have spin only where it found one. Wavenumbers are with the slab held still, so by the reduced mass the stretch of a bond to one of its atoms is too low, by up to about half where that atom is much the lighter. Reactants and products are each at their lowest found, and apart, from runs that aren't among those timed here. Free molecules and solids were relaxed in rev-vdW-DF2 too, in cells and meshes of their own, and each method has one cutoff for them and the slab. Atoms count as bonded within 1.22 times the sum of their covalent radii plus 0.1 Å, and hollows of different stacking aren't told apart.", "search": "The learned potential PET-MAD began 18 scans and 40 guesses with the bonds half made, and refined the lowest, which it also tried at 24 other places. Another learned potential climbed from 32 copies of the lowest tops. DFT tried 2 of the lowest paths, and a lower one may exist. Moves between sites and conformers are taken to be faster than the step. One calculator jumped between all these structures, which is the likely cause of any warning on its trajectory's energy.", "known_errors": ["Against 15 barriers of small molecules on Ru, Rh, Ir and NiAl, derived from measurements (three are those of functionals that match molecular beams, one of them RPBE), the mean absolute error was 0.41 eV (46% of the mean size) in rev-vdW-DF2, 0.50 (55%) in r²SCAN+rVV10, 0.35 (39%) in optB88-vdW and 0.16 (18%) in RPBE. On average rev-vdW-DF2 put the 7 from the gas 0.56 eV (77%) too low, the 5 splittings on the surface 0.29 eV (31%) too low and the 3 recombinations 0.28 eV (22%) too high. In rev-vdW-DF2, 29 differences between them of over 0.2 eV (0.87 on average) were 58% off, and 86% had the right sign. So rev-vdW-DF2 missed our pass mark (0.2 eV and 25%, with differences under 50% off and 85% right in sign). RPBE met it. Trends between faces are barely tested. No measured case had a halogen, a precursor or a large ligand, or was on Mo or a silicide.", "A random 162 steps were searched again on PET-MAD alone, about three times as hard and from another seed. In rev-vdW-DF2 its top was over 0.1 eV lower (about 14% of a typical barrier) in 24, and that much higher in 11. Only 10 of the lower ones were converged saddles that lead to the products, and those were at most 0.5 eV lower.", "As a test of the program alone, VASP made r²SCAN+rVV10 single points on the same structures for 1099 steps of smaller fragments without spin. Its barriers differed from our DFT code's by a mean 0.004 eV (0.6% of their mean size), and by at most 0.03."], "outcome": "The top is a saddle that was converged on DFT's forces, with a negative curvature along its mode. DFT relaxations from its two sides gave the structures before and after it. Those could stop at 0.05 eV/Å, so either may be a shelf and no true minimum.", "top_above_the_reactants_eV": {"rev-vdW-DF2": 0.16, "r²SCAN+rVV10": 0.14, "optB88-vdW": 0.2, "RPBE": 0.2, "range": "0.06 eV, 34% of their mean size (0.06 eV without RPBE)"}, "top_above_the_free_molecule_eV": {"rev-vdW-DF2": -1.25, "r²SCAN+rVV10": -1.44, "optB88-vdW": -1.11, "RPBE": -0.07, "range": "1.37 eV, 142% of their mean size (0.33 eV without RPBE)", "signs": "agree"}, "reaction_energy_eV": {"rev-vdW-DF2": -0.41, "r²SCAN+rVV10": -0.55, "optB88-vdW": -0.38, "RPBE": -0.37, "range": "0.18 eV, 42% of their mean size (0.17 eV without RPBE)", "signs": "agree"}, "rates": {"about": "By transition-state theory, at kT/h over the highest in free energy of the top and the two sides, with no tunnelling, diffusion or count of equivalent paths. Where two fragments meet, a constant is per site, and is to be multiplied by both coverages. The adsorbate's atoms vibrate harmonically on a rigid slab, with imaginary modes and those under 50 cm⁻¹ raised to that, which understates the entropy of what is loosely bound.", "°C": [200, 300, 400], "forward": {"rev-vdW-DF2_zero_point_change_to_the_top_eV": -0.12, "rev-vdW-DF2_prefactor_over_the_top_at_300_°C_per_s": "7.8e+12", "log10_rate_constant_per_s": {"rev-vdW-DF2": [12.3, 12.5, 12.6], "r²SCAN+rVV10": [12.6, 12.7, 12.8], "optB88-vdW": [12.0, 12.2, 12.4], "RPBE": [12.0, 12.2, 12.4], "range": [0.6, 0.5, 0.4], "range_without_RPBE": [0.6, 0.5, 0.4]}}, "backward": {"rev-vdW-DF2_zero_point_change_to_the_top_eV": -0.01, "rev-vdW-DF2_prefactor_over_the_top_at_300_°C_per_s": "9.7e+12", "log10_rate_constant_per_s": {"rev-vdW-DF2": [6.9, 8.0, 8.8], "r²SCAN+rVV10": [5.7, 7.0, 8.0], "optB88-vdW": [6.9, 8.0, 8.8], "RPBE": [7.0, 8.1, 8.9], "range": [1.3, 1.1, 0.9], "range_without_RPBE": [1.2, 1.0, 0.8]}}, "from_the_gas": {"about": "Of an ideal gas that is trapped at every collision, and then either leaves or takes this step, on 15 sites a nm².", "collisions_per_site_and_s_at_10_Pa": [11000.0, 9600.0, 8900.0], "log10_chance_per_collision": {"rev-vdW-DF2": [0.0, 0.0, 0.0], "r²SCAN+rVV10": [0.0, 0.0, 0.0], "optB88-vdW": [0.0, 0.0, 0.0], "RPBE": [-3.4, -3.7, -3.8], "range": [3.4, 3.7, 3.8], "range_without_RPBE": [0.0, 0.0, 0.0]}}}, "in_rev-vdW-DF2": {"apart": {"CH3C(CH2)OH*": "C to 2 Ru; H to 1 Ru; C to 1 Ru; O to 1 Al", "CH3C(CH)OH*": "C to 1 Al and 2 Ru; C to 1 Ru; O to 1 Al", "H*": "H to 2 Ru"}, "along_the_path": {"before": {"eV_against_the_top_on_the_structures_mesh": -0.16, "parting_C1–H3_Å": 1.17, "bonded": "C to 2 Ru; H to 1 Ru; C to 1 Ru; O to 1 Al"}, "top": {"eV_against_the_top_on_the_structures_mesh": 0.0, "parting_C1–H3_Å": 1.53, "bonded": "C to 1 Al and 2 Ru; H to 1 Ru; C to 1 Ru; O to 1 Al"}, "after": {"eV_against_the_top_on_the_structures_mesh": -0.61, "parting_C1–H3_Å": 2.92, "bonded": "C to 1 Al and 2 Ru; H to 2 Ru; C to 1 Ru; O to 1 Al"}}, "at_the_top": {"bonds_to_the_slab_Å": {"C1–Ru(s)": [2.13, 2.19], "C1–Al(s)": [2.4], "H3–Ru(s)": [1.68], "C4–Ru(s)": [2.12], "O9–Al(s)": [2.01]}, "own_bonds_Å": {"C1–C4": 1.45, "C4–C5": 1.5, "C4–O9": 1.48}, "bader_charge_e": -0.79, "bader_charges_e": {"C1": -0.44, "C4": 0.23, "C5": 0.05, "O9": -1.18}, "work_function_eV": {"clean": 4.91, "with_it": 4.18}, "d_band_centre_of_the_bonded_atoms_when_clean_eV": -0.83, "largest_move_of_a_slab_atom_Å": 0.15, "wavenumbers_cm-1": "778i 111 125 158 232 260 290 362 423 458 493 570 608 706 921 957 1009 1032 1167 1174 1272 1356 1418 1431 1759 2894 2918 2995 3033 3460", "structure_Å": "C1 0.00 0.00 1.62; H2 -0.73 0.54 2.25; H3 -0.56 -1.41 1.77; C4 1.37 0.17 2.06; C5 1.71 0.96 3.30; H6 1.10 1.88 3.33; H7 1.50 0.37 4.21; H8 2.77 1.25 3.30; O9 2.19 -1.07 2.03; H10 1.79 -1.76 2.61; Al(s) -1.37 1.06 -0.06; Ru(s) 1.24 1.02 0.12; Ru(s) -0.46 -1.41 0.09; Al(s) 2.20 -1.47 0.06"}}, "notes": ["No barrier was sought between the gas and its adsorbed state."], "run_times": ["a search for a fragment's poses with the learned potential PET-MAD (74 atoms): 337 s on 16 vCPUs (AMD EPYC).", "a search for a step's saddles with the learned potential PET-MAD (74 atoms): 279 s on 16 vCPUs (Intel Xeon).", "rev-vdW-DF2 search for a saddle and its ends in our DFT code, with the learned potential PET-MAD choosing the steps (74 atoms): 438 s on 16 vCPUs (AMD EPYC).", "rev-vdW-DF2 relaxation of a slab in our DFT code (64 atoms): 22 s on 16 vCPUs (AMD EPYC).", "rev-vdW-DF2 single point on a slab in our DFT code, with a search for lower electronic states, 3 runs (64 to 74 atoms): 15 to 615 s each on 16 vCPUs (AMD EPYC, Intel Xeon).", "r²SCAN+rVV10 single point on a slab in our DFT code, with a search for lower electronic states, 2 runs (64 to 74 atoms): 202 to 379 s each on 16 vCPUs (Intel Xeon).", "optB88-vdW single point on a slab in our DFT code, with a search for lower electronic states, 2 runs (64 to 74 atoms): 29 to 62 s each on 16 vCPUs (AMD EPYC, Intel Xeon).", "RPBE single point on a slab in our DFT code, with a search for lower electronic states, 2 runs (64 to 74 atoms): 24 to 44 s each on 16 vCPUs (AMD EPYC, Intel Xeon).", "searches for saddles and their ends with a learned potential, and not DFT (74 atoms): 22 s on one shared H100.", "rev-vdW-DF2 force constants of an adsorbate by finite differences in our DFT code, 2 runs (74 atoms): 397 to 510 s each on 16 vCPUs (AMD EPYC, Intel Xeon)."]}